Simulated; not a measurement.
{"formula": "Ni6Ga8Si", "space_group": "R-3", "property": "relaxed structure and formation energy", "method": {"name": "r²SCAN", "program": "dft", "known_error": "On alloys and other crystals with few anions or none in our tests, it missed measured formation enthalpies by 0.05 eV per atom and volumes by 1.5% on average. Its competing phases and elements may have used any of our builds. Put on one zero, their energies agreed within 0.13 meV per atom in nine of ten, but about one magnetic run in fifty ended in another state."}, "notes": ["A learned potential took the relaxation's first steps, and DFT finished it. No distortion of lower symmetry was looked for, except any that an order of spins or orbitals brings, so the crystal may be unstable against one.", "The hull is built from a list of measured and predicted phases of these elements, in the same method. Most of those were relaxed by a learned potential and then loosely by DFT, which in a few left the potential's cell as it was.", "In our tests the cohesive energies of 22 transition metals missed by 0.4 eV per atom on average, and a compound carries its elements' errors in proportion.", "The states at the Fermi level are averaged over about 0.1 eV.", "A label such as Ga1 counts that element's sites, in the structure's order.", "The formation energy is relative to ferromagnetic fcc Ni, α-Ga and diamond Si.", "Our list of phases has no other structure of this formula, so none was compared."], "values": {"formation_energy_eV_per_atom": -0.429, "energy_above_hull_meV_per_atom": 0, "cohesive_energy_eV_per_atom": 4.12, "band_gap_eV": 0.0, "states_at_fermi_level_per_eV_per_atom": 0.23, "unenhanced_sommerfeld_coefficient_mJ_per_K2_per_mol_of_atoms": 0.55, "density_g_per_cm3": 7.75, "volume_Å3_per_atom": 13.39, "magnetic_order": "none", "dimensions_of_bonding": 3, "is_polar": false, "nearest_neighbours_Å": {"Ni–Si": 2.34, "Ni–Ga": 2.43}, "neighbours": {"Ni": "1 Si at 2.34 Å, 7 Ga at 2.43 to 2.58 Å and 3 Ni (2 at 2.62 and 1 at 2.79 Å)", "Ga1": "6 Ni (3 at 2.43 and 3 at 2.44 Å) and 6 Ga (3 at 2.88 and 3 at 2.89 Å)", "Ga2": "5 Ni at 2.43 to 2.58 Å, 5 Ga at 2.67 to 2.89 Å and 1 Si at 2.91 Å", "Si": "6 Ni at 2.34 Å and 6 Ga at 2.91 Å"}, "lowest_mixture_of_other_formulas": [{"formula": "Ni2Ga3", "space_group": "P-3m1", "share_of_atoms": 0.867, "formation_energy_eV_per_atom": -0.426, "structure_is_from": "the Materials Project"}, {"formula": "Ni2GaSi3", "space_group": "P-4m2", "share_of_atoms": 0.08, "formation_energy_eV_per_atom": -0.38, "structure_is_from": "our own calculations"}, {"formula": "NiSi", "space_group": "Pnma", "share_of_atoms": 0.053, "formation_energy_eV_per_atom": -0.475, "structure_is_from": "the Materials Project"}], "energy_above_that_mixture_meV_per_atom": -4}, "structure": {"cell": {"a": 6.904, "c": 14.599}, "sites": [["Ni", "18f", -0.0007, 0.3235, 0.9531], ["Ga", "6c", 0, 0, 0.3334], ["Ga", "18f", 0.0009, 0.6646, 0.8797], ["Si", "3a", 0, 0, 0]], "relaxed_in": "r²SCAN", "before_relaxation": {"source": "a guess, made by putting other elements into another crystal's structure, and relaxing or resizing it with learned potentials", "space_group": "R-3", "cell": {"a": 6.909, "c": 14.559}, "sites": [["Ni", "18f", 0, 0.3244, 0.9531], ["Ga", "6c", 0, 0, 0.3345], ["Ga", "18f", 0.0012, 0.6643, 0.8797], ["Si", "3a", 0, 0, 0]]}}, "notes_on_the_results": {"notes": ["The relaxed crystal is itself among the listed phases, one built by analogy with a form of Ni₆Ga₈Al.", "No lower state came from starting with parallel spins."]}, "run_times": {"relaxation_and_ground_state": ["The learned potential PET-OMat, first guess at the structure, which DFT may not use (15 atoms): 9 s on 4 vCPUs (AMD EPYC).", "r²SCAN single point, 2 runs (15 atoms): 11 s (50 k-points, spin-polarised) and 11 s (162 k-points, light settings) on 4 vCPUs.", "r²SCAN single point, 3 runs (15 atoms): from 8 s (162 k-points, spin-polarised, light settings) to 11 s (8×8×8 k-mesh) on 16 vCPUs (AMD EPYC), summing to 28 s.", "r²SCAN relaxation (15 atoms, 6×6×6 k-mesh, 5 steps): 12 s on 16 vCPUs (AMD EPYC).", "r²SCAN single point with band energies (15 atoms, 7×7×7 k-mesh, bands at 246 k-points): 23 s on 16 vCPUs (AMD EPYC).", "Together these used 19 vCPU-minutes."]}}